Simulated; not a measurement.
{"material": "Ti(0001) on TiO₂(001) (anatase structure)", "family": "metal films on ceramics with which they would react", "design": {"metal": "Ti(0001)", "substrate": "anatase(001)"}, "interface": "Ti(0001) on TiO₂(001) (anatase structure)", "metal_structure": "hcp", "model": "A clean film on a clean face, at 0 K. It is strained to a common cell with at least six of its atoms to a layer, and never to a smaller one or a multiple of that, even where the two lattices match, so it usually meets the face at many different sites. The work of adhesion is the work to part them, or twice the metal's surface energy if that is less. The contact angle follows from it by the Young–Dupré equation.", "method": "r²SCAN+rVV10 with PAW at 450 eV, in the DFT code. The learned potential PET-MAD searched for the face's reconstruction and the film's placing, and DFT relaxed the lowest that it found, with the ceramic's lower half held and the film's outer layers rigid. There is no dipole correction. Each material's crystal and surface energy, and an insulator's band edges, were calculated once beforehand, and aren't among this design's timed runs.", "check_against_measurements": {"summary": "This method failed its check. On 45 pairs that would react, changes in the work of adhesion were 1.3 J/m² from those of liquid drops, mostly read at second hand, where 0.45 was allowed and predicting none gives 0.94. Under half of the large changes had the right sign. The drops' works were divided by 0.78, for temperature. A real drop lies on the products of its reaction, while this film lies on the unreacted crystal. The angle was not scored, and the height and any barrier are unchecked.", "properties": {}}, "warnings": ["A barrier below about 1 eV may be no barrier at all, since r²SCAN's Fermi level stops near its own conduction edge, which lies up to 0.8 eV below HSE06's.", "There is no Hubbard U, and no spin unless the metal is a magnet, so electrons that pass to the oxide's cations are poorly described."], "work_of_adhesion_J_per_m2": 3.35, "work_to_part_J_per_m2": 3.35, "work_to_part_before_sides_relax_J_per_m2": 4.86, "work_to_part_by_PET_MAD_J_per_m2": 3.08, "given_back_as_sides_relax_J_per_m2": {"film": 0.35, "ceramic": 1.16}, "contact_angle_degrees": 67, "metal_surface_energy_J_per_m2": 2.4, "ceramic_surface_energy_mean_of_both_faces_J_per_m2": 1.35, "first_layer_above_highest_ceramic_atom_angstrom": 1.11, "first_layer_to_nearest_ceramic_atom": {"Ti–O": {"least_angstrom": 1.97, "mean_angstrom": 2.08, "film_atoms": 12, "film_atoms_near_the_least": 12, "near_means_within_angstrom": 0.35}, "Ti–Ti": {"least_angstrom": 2.64, "mean_angstrom": 2.84, "film_atoms": 12, "film_atoms_near_the_least": 10, "near_means_within_angstrom": 0.35}}, "in_the_top_angstrom_of_a_cell_of_the_bare_face": "2 O and 1 Ti", "area_angstrom2": 85.5, "film_principal_strains": [0.0139, -0.0532], "angle_as_laid_between_film_shortest_in_plane_bond_and_face_shortest_repeat_degrees": 0.0, "k_mesh": [3, 3, 1], "electron_barrier_with_HSE06_edges_eV": 0.05, "ceramic_HSE06_gap_on_its_mesh_eV": 3.67, "barrier_range_over_the_middle_atoms_eV": 0.49, "barrier_definition": "The bulk's HSE06 conduction edge, lined up on the electrostatic potential at the slab's middle atoms, less the slab's r²SCAN+rVV10 Fermi level. The range is the span of those atoms' line-ups. That span is between single sites of a thin, relaxed slab, and isn't the mean's error. In 173 test designs the innermost atoms alone moved the mean by at most about 0.25 eV.", "bulk_HSE06_and_r2SCAN_edges_seconds_on_16_CPUs": 140, "structure_relaxed_by_PET_MAD": {"cell_angstrom": [[3.776, 7.551, 0.0], [-7.551, 7.551, 0.0], [0.0, 0.0, 28.113]], "elements": ["O", "O", "O", "O", "O", "O", "Ti", "Ti", "Ti", "Ti", "Ti", "Ti", "O", "O", "O", "O", "O", "O", "O", "O", "O", "O", "O", "O", "Ti", "Ti", "Ti", "Ti", "Ti", "Ti", "O", "O", "O", "O", "O", "O", "O", "O", "O", "O", "O", "O", "Ti", "Ti", "Ti", "Ti", "Ti", "Ti", "O", "O", "O", "O", "O", "O", "O", "O", "O", "O", "O", "O", "Ti", "Ti", "Ti", "Ti", "Ti", "Ti", "O", "O", "O", "O", "O", "O", "Ti", "Ti", "Ti", "Ti", "Ti", "Ti", "Ti", "Ti", "Ti", "Ti", "Ti", "Ti", "Ti", "Ti", "Ti", "Ti", "Ti", "Ti", "Ti", "Ti", "Ti", "Ti", "Ti", "Ti", "Ti", "Ti", "Ti", "Ti", "Ti", "Ti", "Ti", "Ti", "Ti", "Ti", "Ti", "Ti", "Ti", "Ti", "Ti", "Ti", "Ti", "Ti", "Ti", "Ti", "Ti", "Ti", "Ti", "Ti"], "positions_angstrom": [[-3.775, 5.462, 5.5], [-3.775, 9.238, 5.5], [-3.775, 13.013, 5.5], [0.001, 1.686, 5.5], [0.001, 5.462, 5.5], [0.001, 9.238, 5.5], [-3.775, 3.813, 6.056], [-3.775, 7.588, 6.056], [-3.775, 11.364, 6.056], [0.001, 0.037, 6.056], [0.001, 3.813, 6.056], [0.001, 7.588, 6.056], [-1.887, 3.582, 6.418], [-1.887, 7.357, 6.418], [-1.887, 11.133, 6.418], [-5.663, 7.357, 6.418], [-5.663, 11.133, 6.418], [1.888, 7.357, 6.418], [-3.775, 3.867, 7.98], [-3.775, 7.643, 7.98], [-3.775, 11.419, 7.98], [0.0, 0.092, 7.98], [0.0, 3.867, 7.98], [0.0, 7.643, 7.98], [-1.887, 3.743, 8.373], [-1.887, 7.518, 8.373], [-1.887, 11.294, 8.373], [-5.662, 7.518, 8.373], [-5.662, 11.294, 8.373], [1.889, 7.518, 8.373], [-1.888, 5.664, 8.784], [-1.888, 9.439, 8.784], [-5.664, 5.664, 8.784], [-5.664, 9.439, 8.784], [1.888, 5.664, 8.784], [-1.888, 1.888, 8.784], [-1.872, 3.756, 10.375], [-1.91, 7.552, 10.349], [-1.826, 11.326, 10.399], [-5.576, 7.545, 10.367], [1.825, 3.776, 10.393], [1.83, 7.536, 10.355], [-1.87, 5.663, 10.659], [-1.885, 9.428, 10.761], [-1.86, 13.204, 10.749], [-5.64, 9.417, 10.718], [1.909, 5.649, 10.743], [1.852, 9.407, 10.705], [-3.668, 5.622, 11.255], [-3.793, 9.561, 11.198], [-3.75, 13.189, 11.132], [-0.017, 1.828, 11.094], [-0.074, 5.678, 11.228], [0.018, 9.472, 11.234], [-1.906, 5.984, 13.243], [-1.917, 9.076, 12.718], [-1.863, 13.424, 12.738], [-5.663, 9.238, 12.9], [1.928, 5.884, 12.719], [1.864, 9.121, 12.967], [-3.812, 5.496, 13.207], [-3.754, 9.437, 13.216], [-3.75, 13.313, 13.181], [-0.018, 1.98, 13.036], [0.075, 5.67, 13.184], [-0.068, 9.289, 13.25], [-0.246, 11.213, 13.634], [-4.036, 7.775, 14.442], [-3.626, 11.373, 13.642], [-3.716, 15.151, 14.164], [-0.093, 3.808, 13.361], [0.175, 7.496, 14.39], [-5.595, 21.372, 15.218], [-3.868, 18.776, 15.359], [-2.147, 16.239, 15.025], [-8.302, 21.392, 15.805], [-6.803, 18.74, 15.447], [-5.338, 16.171, 15.036], [-3.621, 13.97, 15.863], [-9.547, 18.849, 14.994], [-8.021, 16.278, 15.963], [-6.584, 13.728, 15.815], [-1.003, 18.943, 15.347], [-6.924, 23.954, 15.93], [-6.744, 22.218, 17.961], [-5.193, 19.794, 17.716], [-3.631, 17.007, 17.601], [-2.033, 14.736, 17.958], [-7.995, 19.614, 17.844], [-6.318, 17.25, 17.845], [-5.051, 14.74, 17.924], [-3.217, 12.038, 17.687], [-9.29, 17.294, 18.089], [-4.024, 22.206, 18.064], [-2.313, 19.668, 17.891], [-0.958, 17.272, 17.816], [-5.453, 21.363, 20.3], [-3.88, 18.846, 20.3], [-2.306, 16.328, 20.3], [-8.285, 21.363, 20.3], [-6.711, 18.846, 20.3], [-5.138, 16.328, 20.3], [-3.565, 13.811, 20.3], [-9.543, 18.846, 20.3], [-7.97, 16.328, 20.3], [-6.397, 13.811, 20.3], [-1.048, 18.846, 20.3], [-7.026, 23.88, 20.3], [-6.921, 22.202, 22.613], [-5.348, 19.685, 22.613], [-3.775, 17.168, 22.613], [-2.202, 14.65, 22.613], [-8.18, 19.685, 22.613], [-6.606, 17.168, 22.613], [-5.033, 14.65, 22.613], [-3.46, 12.133, 22.613], [-9.438, 17.168, 22.613], [-4.089, 22.202, 22.613], [-2.516, 19.685, 22.613], [-0.943, 17.168, 22.613]]}, "structure_relaxed_by_DFT": {"cell_angstrom": [[3.776, 7.551, 0.0], [-7.551, 7.551, 0.0], [0.0, 0.0, 28.113]], "elements": ["O", "O", "O", "O", "O", "O", "Ti", "Ti", "Ti", "Ti", "Ti", "Ti", "O", "O", "O", "O", "O", "O", "O", "O", "O", "O", "O", "O", "Ti", "Ti", "Ti", "Ti", "Ti", "Ti", "O", "O", "O", "O", "O", "O", "O", "O", "O", "O", "O", "O", "Ti", "Ti", "Ti", "Ti", "Ti", "Ti", "O", "O", "O", "O", "O", "O", "O", "O", "O", "O", "O", "O", "Ti", "Ti", "Ti", "Ti", "Ti", "Ti", "O", "O", "O", "O", "O", "O", "Ti", "Ti", "Ti", "Ti", "Ti", "Ti", "Ti", "Ti", "Ti", "Ti", "Ti", "Ti", "Ti", "Ti", "Ti", "Ti", "Ti", "Ti", "Ti", "Ti", "Ti", "Ti", "Ti", "Ti", "Ti", "Ti", "Ti", "Ti", "Ti", "Ti", "Ti", "Ti", "Ti", "Ti", "Ti", "Ti", "Ti", "Ti", "Ti", "Ti", "Ti", "Ti", "Ti", "Ti", "Ti", "Ti", "Ti", "Ti"], "positions_angstrom": [[-3.775, 5.462, 5.5], [-3.775, 9.238, 5.5], [-3.775, 13.013, 5.5], [0.001, 1.686, 5.5], [0.001, 5.462, 5.5], [0.001, 9.238, 5.5], [-3.775, 3.813, 6.056], [-3.775, 7.588, 6.056], [-3.775, 11.364, 6.056], [0.001, 0.037, 6.056], [0.001, 3.813, 6.056], [0.001, 7.588, 6.056], [-1.887, 3.582, 6.418], [-1.887, 7.357, 6.418], [-1.887, 11.133, 6.418], [-5.663, 7.357, 6.418], [-5.663, 11.133, 6.418], [1.888, 7.357, 6.418], [-3.775, 3.867, 7.98], [-3.775, 7.643, 7.98], [-3.775, 11.419, 7.98], [0.0, 0.092, 7.98], [0.0, 3.867, 7.98], [0.0, 7.643, 7.98], [-1.887, 3.743, 8.373], [-1.887, 7.518, 8.373], [-1.887, 11.294, 8.373], [-5.662, 7.518, 8.373], [-5.662, 11.294, 8.373], [1.889, 7.518, 8.373], [-1.888, 5.664, 8.784], [-1.888, 9.439, 8.784], [-5.664, 5.664, 8.784], [-5.664, 9.439, 8.784], [1.888, 5.664, 8.784], [-1.888, 1.888, 8.784], [-1.852, 3.757, 10.38], [-1.92, 7.533, 10.336], [-1.843, 11.314, 10.382], [-5.599, 7.551, 10.342], [1.827, 3.762, 10.389], [1.875, 7.545, 10.352], [-1.903, 5.668, 10.72], [-1.864, 9.438, 10.732], [-1.893, 13.206, 10.735], [-5.62, 9.428, 10.74], [1.913, 5.655, 10.747], [1.874, 9.426, 10.74], [-3.743, 5.551, 11.213], [-3.771, 9.56, 11.176], [-3.77, 13.107, 11.133], [0.002, 1.824, 11.162], [-0.041, 5.645, 11.147], [0.034, 9.486, 11.218], [-1.92, 5.969, 12.973], [-1.888, 8.984, 12.638], [-1.907, 13.619, 12.652], [-5.587, 9.206, 12.918], [1.912, 5.968, 12.725], [1.854, 9.184, 12.998], [-3.894, 5.655, 13.183], [-3.667, 9.464, 13.189], [-3.756, 13.31, 13.188], [0.033, 1.97, 13.085], [0.043, 5.669, 13.096], [-0.108, 9.374, 13.241], [-0.283, 11.301, 13.59], [-3.833, 7.558, 14.319], [-3.587, 11.375, 13.616], [-3.696, 15.227, 14.136], [0.02, 3.806, 13.437], [0.083, 7.484, 14.299], [-5.563, 21.642, 14.965], [-3.873, 18.945, 15.399], [-1.981, 16.038, 14.931], [-8.172, 21.318, 15.844], [-6.877, 18.882, 15.371], [-5.336, 16.211, 15.008], [-3.613, 13.958, 15.797], [-9.552, 18.905, 15.122], [-7.986, 16.307, 15.933], [-6.457, 13.766, 15.615], [-0.961, 18.93, 15.32], [-6.897, 23.932, 15.839], [-6.642, 22.276, 17.862], [-5.316, 19.91, 17.593], [-3.562, 17.062, 17.48], [-2.02, 14.857, 17.778], [-8.014, 19.614, 17.852], [-6.258, 17.371, 17.747], [-5.06, 14.873, 17.8], [-3.253, 12.118, 17.714], [-9.337, 17.365, 17.929], [-3.944, 22.129, 17.904], [-2.273, 19.768, 17.78], [-0.941, 17.337, 17.744], [-5.488, 21.376, 20.202], [-3.915, 18.859, 20.202], [-2.342, 16.342, 20.202], [-8.32, 21.376, 20.202], [-6.747, 18.859, 20.202], [-5.173, 16.342, 20.202], [-3.6, 13.825, 20.202], [-9.578, 18.859, 20.202], [-8.005, 16.342, 20.202], [-6.432, 13.825, 20.202], [-1.083, 18.859, 20.202], [-7.061, 23.893, 20.202], [-6.956, 22.215, 22.516], [-5.383, 19.698, 22.516], [-3.81, 17.181, 22.516], [-2.237, 14.664, 22.516], [-8.215, 19.698, 22.516], [-6.642, 17.181, 22.516], [-5.068, 14.664, 22.516], [-3.495, 12.147, 22.516], [-9.474, 17.181, 22.516], [-4.125, 22.215, 22.516], [-2.551, 19.698, 22.516], [-0.978, 17.181, 22.516]]}, "notes_on_the_results": {"warnings": ["The ceramic's top, from which the height is taken, is at its highest O, and 0.67 Å above the bare face's. Of the atoms in its outer 1 Å, 6 of 12 O have risen by 0.19 to 0.68 Å, 1 of 6 Ti has risen by 0.15 Å and 1 of 12 O has sunk by 0.21 Å. The rest have kept their heights within 0.1 Å.", "The ceramic itself would cleave for less than the work of adhesion, at 2.71 J/m².", "By PET-MAD's energies of known phases, these two would react, by 0.32 eV an atom. This is their contact before any new phase has grown."]}, "run_times": ["search of a film's placings with PET-MAD (120 atoms): 281 s on 16 vCPUs (AMD EPYC).", "r²SCAN+rVV10 relaxation of a slab, 5 runs (48 to 120 atoms): 33 to 1,044 s each on 16 vCPUs (AMD EPYC, Intel Xeon).", "r²SCAN+rVV10 levels of a slab (120 atoms): 118 s on 16 vCPUs (Intel Xeon)."]}